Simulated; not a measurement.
{"formula": "Ba2Pd6BP", "space_group": "R-3m", "property": "optical response and colour of a metal", "method": {"name": "r²SCAN", "program": "dft", "known_error": "In our tests on 21 metals, its reflectance near 633 nm missed the measured one by 4 percentage points in the median, but by 19 to 28 in copper, TiN and AuAl₂, and in an earlier test by 38 in VN."}, "notes": ["The spectrum is that of independent particles, without local fields or spin–orbit coupling. The free electrons' damping isn't calculated, but taken as 0.1 eV. The transitions between bands are smeared by 0.1 eV, and their lifetimes, which would smooth peaks and dips, are left out.", "A reflectance is a flat surface's at normal incidence, and the colour is that of its mirror reflection in daylight. They and ε are means over polarisations. The film is free-standing and has that mean ε, and the sunlight is AM1.5G. The sphere is far smaller than the wavelength, and a value for a range is a mean over photon energy.", "The lowest plasmon is taken as the first energy at which ε₁ rises through zero with an ε₂ under 2, or under 5 if that zero is sharp. The strongest peak of energy loss can lie far higher. Over 8 eV ε₁ often grazes zero, so the plasmon can be many eV wide, and another zero could have counted. Its energy hasn't been tested against measurement."], "structure": {"cell": {"a": 6.106, "c": 17.622}, "sites": [["Ba", "6c", 0, 0, 0.2193], ["Pd", "18h", 0.1537, 0.8463, 0.6087], ["B", "3a", 0, 0, 0], ["P", "3b", 0, 0, 0.5]], "relaxed_in": "r²SCAN", "starting_structure": "a calculated one from the Alexandria database"}, "values": {"unscreened_plasma_energy_of_free_electrons_eV": 2.31, "least_unscreened_plasma_energy_over_polarisations_eV": 1.98, "polarisation_of_plasmon_and_onset": "across c", "lowest_plasmon_eV": 11.02, "interband_onset_eV": null, "reflectance_percent": {"450 nm": 42, "550 nm": 44, "633 nm": 52, "650 nm": 51}, "permittivity_at_633_nm": {"ε1": -0.14, "ε2": 18}, "interband_ε2": {"0.5 eV": 76, "0.75 eV": 38, "1 eV": 17, "1.25 eV": 14, "1.5 eV": 11, "2 eV": 17, "3 eV": 9.5, "5 eV": 5.8}, "plasmonic_quality_−ε1/ε2_at_633_nm": 0.01, "colour_CIELAB": {"L*": 74, "a*": 5, "b*": 5, "C*": 7}, "sunlight_absorbed_by_an_opaque_piece_percent": 50, "daylight_through_a_10_nm_film_percent": 35, "width_of_hyperbolic_range_eV": 0.0, "absorption_of_a_small_sphere_in_water_um2_per_um3": {"400 to 700 nm": 21, "700 to 1350 nm": 8.0}, "mean_interband_ε2_from_800_to_2500_nm": 26}, "ground_state": {"method": "r²SCAN", "program": "dft", "energy_above_hull_meV_per_atom": 70, "magnetic_order": "none"}, "notes_on_the_results": {"notes": ["The free electrons' plasma energy is 2.31 eV (2.5 across c and 2.0 along c). The plasmon is given for light polarised across c, where the crystal conducts best. That polarisation's ε₁ first rises through zero at 0.21 eV, but with an ε₂ of 185 that is too damped to count as a plasmon. The lowest zero that is sharp, or has little loss, is the plasmon at 11.02 eV.", "Up to 8 eV, the mean ε₂ of the transitions between bands has a local peak of 19 at 1.9 eV. For light polarised across c, the ε₂ of the transitions between bands is already over 1 at 0.3 eV, the lowest energy that is looked at, so no onset is given. A clear window, in which it stays under 1 just above the plasmon, is looked for only where the plasmon lies under 5 eV.", "At 633 nm, by axis, ε is −1.3 + 16i across c and 2.2 + 22i along c.", "Between 0.5 and 5 eV, a small sphere of it in water absorbs with its most prominent peak at 1.44 eV, where its cross-section for each volume is 11 μm² per μm³ and ε is −2.0 + 12i for the polarisation that absorbs most. By 5 eV that cross-section has risen further, to 59. The sphere's plasmon needs ε₁ near −3.5 and a small ε₂.", "From 0.97 eV to 1.50 eV, ε₁ is negative for one polarisation and positive for another, and that is the widest of several such stretches. But to count as hyperbolic it has to be larger in size than ε₂ in both, and no such range is 0.05 eV wide. Within that stretch it comes nearest at 1.17 eV, where ε is −7.9 + 16i across c and 5.6 + 11i along c."]}, "run_times": {"this_property": ["r²SCAN single point with independent-particle optics (10 atoms, 7×7×7 k-mesh, 165 bands, k·p interpolation between the k-points): 1.9 min on 4 vCPUs (AMD EPYC)."]}}